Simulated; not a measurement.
{"formula": "Eu2Nb2O7", "space_group": "C2/m", "property": "band gap", "method": {"name": "HSE06, without phonons or spin–orbit coupling", "program": "our DFT code", "known_error": "In our tests on three rock-salt chalcogenides of divalent europium, HSE06's gap was 1 to 1.5 eV narrower than the measured one, and we have no test on its other compounds."}, "notes": ["The least direct gap is taken within one spin.", "With divalent europium this gap depends on the code: VASP's is usually about 0.3 eV narrower than our DFT code's.", "HSE06's band edges were sought on its k-mesh, at points where the ground state's bands lie at or near their edges, and where its own levels pointed to a narrower gap. So a place that symmetry doesn't fix is usually taken from those bands, and is only rough.", "HSE06 with spin–orbit coupling isn't set up here for magnets.", "Coordinates of k are in the reciprocal axes of the conventional cell.", "The remaining notes are on the crystal's structure and ground state.", "r²SCAN can make the volume of a compound of divalent Eu 5% too small.", "r²SCAN puts europium's filled 4f states too high, so the real gap may be much wider than r²SCAN's.", "r²SCAN can choose the wrong magnetic order, or give one to a crystal that really has none."], "values": {"band_gap_eV": 1.22, "gap_type": "indirect", "valence_top_at": "zone-boundary point k = (0, 0, 0.5)", "conduction_bottom_at": "near k = (0.47, 0, 0.41)", "least_direct_gap_eV": 1.26, "least_direct_gap_at": "near k = (0.45, 0, 0.4)", "band_gap_with_spin_orbit_eV": null}, "structure": {"cell": {"a": 6.89, "b": 10.099, "c": 5.577, "beta": 101.64}, "sites": [["Eu", "4g", 0, 0.313, 0], ["Nb", "4i", 0.2502, 0, 0.3942], ["O", "2c", 0, 0, 0.5], ["O", "4i", 0.4321, 0, 0.7042], ["O", "8j", 0.2261, 0.1542, 0.2112]], "relaxed_in": "r²SCAN", "starting_structure": "a calculated one from the Alexandria database"}, "ground_state": {"method": "r²SCAN", "program": "our DFT code", "energy_above_hull_meV_per_atom": 77, "band_gap_eV": 0.16, "magnetic_order": "ferromagnetic"}, "notes_on_the_results": {"notes": ["Both edges belong to the majority spin.", "The remaining notes are on the crystal's structure and ground state.", "The crystal lies 77 meV per atom above another structure of this formula, one built by analogy with a form of Sr₂Nb₂O₇, in space group Cmc2_1."]}, "run_times": {"this_property": ["Our DFT code, HSE06 single point with band energies (11 atoms, 36 k-points, bands at 7 k-points, spin-polarised): 33 s on 16 vCPUs (Intel Xeon)."]}}